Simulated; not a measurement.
{"material": "amorphous Hf₉₀Al₁₀ oxide", "family": "amorphous high-κ oxides", "design": {"base": "Hf", "second": "Al", "second_percent": 10, "third": null, "third_percent": 0, "fourth": null, "fourth_percent": 0, "nitrogen": 0}, "nominal_atomic_percent": {"Al": 3.39, "Hf": 30.51, "O": 66.1}, "method": "One cell of this glass, which learned potentials quenched from the melt and DFT then relaxed. One cell's values scatter about the glass's. Springs kept the hot anions from pairing. So fast a quench leaves more disorder than a real glass has, and the composition may really crystallise or unmix. VASP then calculated the cells in r²SCAN+rVV10 at one k-point, without spin. A cell counts as relaxed if no force is over 0.15 eV/Å. A learned potential proposes how the ions follow a strain or a field, and directions in which it slides are pinned. That can leave one cell's modulus a fifth too high. The moduli are Voigt's averages, an upper bound. Neighbours are counted within 1.32 times the cation's usual distance to its three nearest anions, and their means are over the cations. The mean bond length averages each kind of bond's median. The formation energy is from the elements' crystals and molecules, whose runs had their own cutoff and k-meshes, with no correction. The electrons' responses are plain r²SCAN's. The spectrum is of independent electrons on a finer mesh, with the empty bands raised by HSE06's shift. Tauc's line is fitted where α is 30,000 to 200,000 per cm, and no gap is given where it ends well below the cells' lowest transitions. The index is at 633 nm, from ε∞ in a finite field, with that spectrum's dispersion.", "check_against_measurements": {"summary": "Against measurements on dense films and bulk glasses of oxides and oxynitrides, this method's mean error, and its root-mean-square error in a change, were: density 1% low and 5% (45 cases); Young's modulus 18% low and 21% (29 cases); index 1% high and 3% (34 cases); dielectric constant κ 3% low and 37% (76 cases); Tauc gap 13% low and 23% (31 cases, and 1 with no value). Over amorphous materials of all sorts, they were 1% high and 2% for 50 bond lengths, and 1% high and 13% for 53 coordination numbers. No formation energy or thermal conductivity was compared.", "properties": {"density": {"bar": "met", "least_change_taken_as_resolved": "12%"}, "Young's modulus": {"bar": "missed, with an error in a change of 21% (23% among films), against a bar of 11% and 64% for predicting no change", "least_change_taken_as_resolved": "26%"}, "refractive index": {"bar": "missed, with an error in a change of 4.1% among films, against a bar of 3.5% and 19% for predicting no change", "least_change_taken_as_resolved": "7%"}, "dielectric constant κ": {"bar": "missed, with an error in a change of 37% (45% among films), against a bar of 15% and 90% for predicting no change", "least_change_taken_as_resolved": "57%"}, "Tauc gap": {"bar": "missed, with an error in a change of 23%, against a bar of 9% and 39% for predicting no change", "least_change_taken_as_resolved": "26%"}, "mean bond length": {"bar": "missed, with an error in a change of 2.7% among films, against a bar of 2% and 22% for predicting no change", "least_change_taken_as_resolved": "4%"}, "mean coordination number": {"bar": "missed, with an error in a change of 13% (15% among films), against a bar of 10% and 69% for predicting no change", "least_change_taken_as_resolved": "17%"}}}, "atoms_in_the_cell": {"Al": 4, "Hf": 31, "O": 68}, "density_g_per_cm3": 9.108, "youngs_modulus_gpa": 139.705, "mean_coordination": 6.4, "mean_bond_length_angstrom": 2.084, "formation_energy_ev_per_atom": -3.69, "bulk_modulus_gpa": 139.568, "shear_modulus_gpa": 52.396, "failures": [], "structure_from_the_learned_potential": {"cubic_cell_side_angstrom": 10.758, "positions_angstrom": {"Al": [[0.71, 9.318, 2.474], [7.267, 0.496, 5.051], [8.784, 3.415, 1.75], [5.238, 4.887, 5.847]], "Hf": [[2.946, 3.375, 5.477], [3.122, 8.905, 7.122], [7.066, 5.817, 2.974], [4.455, 5.351, 0.84], [2.08, 1.064, 8.319], [4.009, 1.602, 0.593], [5.831, 7.547, 9.202], [7.862, 2.923, 7.574], [6.113, 2.634, 3.343], [7.844, 5.202, 9.925], [2.778, 9.304, 10.568], [7.687, 1.147, 10.727], [1.497, 1.523, 3.17], [0.177, 1.364, 0.267], [4.006, 10.414, 4.457], [0.196, 3.719, 7.833], [0.252, 6.524, 5.404], [5.411, 0.435, 8.182], [9.46, 3.098, 4.729], [3.507, 7.057, 3.671], [5.066, 3.646, 8.845], [10.624, 7.872, 8.469], [1.32, 6.407, 0.102], [1.002, 4.806, 2.788], [5.664, 8.752, 1.516], [0.208, 10.377, 5.505], [7.858, 6.192, 6.432], [8.166, 9.753, 7.54], [8.673, 8.495, 4.115], [2.573, 5.97, 7.96], [8.779, 8.802, 0.438]], "O": [[5.885, 0.373, 4.009], [4.335, 10.463, 6.449], [5.17, 6.722, 2.267], [7.232, 7.963, 2.829], [8.152, 5.074, 1.134], [5.849, 2.305, 7.553], [9.782, 8.717, 2.281], [5.72, 5.516, 9.912], [3.066, 5.593, 9.944], [3.772, 5.596, 4.99], [4.956, 3.31, 5.036], [5.675, 4.396, 2.375], [6.795, 0.126, 6.635], [8.899, 8.804, 9.146], [4.541, 1.884, 2.403], [4.065, 10.328, 0.91], [10.295, 7.403, 10.471], [9.147, 4.251, 8.674], [10.686, 4.732, 4.483], [1.725, 10.434, 6.84], [0.233, 5.099, 1.018], [10.682, 8.536, 4.733], [0.757, 2.384, 9.236], [1.548, 7.496, 6.84], [6.41, 5.896, 4.911], [6.342, 9.375, 8.617], [7.037, 3.378, 9.553], [10.174, 9.599, 7.229], [3.446, 8.452, 5.196], [7.096, 7.58, 0.167], [7.756, 8.294, 6.084], [10.407, 2.998, 2.636], [8.943, 6.558, 4.475], [0.412, 0.242, 1.954], [8.82, 10.421, 4.885], [1.498, 6.653, 3.755], [9.808, 6.707, 7.065], [7.14, 10.065, 0.952], [3.724, 1.954, 8.919], [4.469, 3.502, 0.085], [5.709, 1.062, 10.171], [9.3, 2.558, 0.235], [1.386, 4.928, 6.519], [0.765, 5.619, 8.918], [2.214, 3.481, 3.597], [8.085, 4.026, 3.39], [2.029, 1.999, 1.143], [4.362, 8.933, 3.041], [9.769, 2.367, 6.835], [7.508, 6.653, 8.446], [1.729, 10.161, 3.806], [3.881, 4.462, 7.298], [1.418, 10.756, 10.0], [6.421, 4.705, 7.217], [1.803, 2.488, 6.906], [2.709, 5.772, 1.795], [8.006, 1.0, 8.632], [1.676, 8.363, 1.279], [4.463, 7.942, 10.744], [3.611, 10.109, 8.789], [0.102, 1.475, 4.654], [1.883, 7.977, 9.217], [2.985, 1.415, 4.656], [4.242, 7.305, 7.843], [7.417, 2.136, 1.806], [8.684, 4.378, 6.125], [9.413, 10.73, 0.059], [7.606, 2.184, 4.972]]}}, "structure_relaxed_by_dft": {"cubic_cell_side_angstrom": 10.705, "positions_angstrom": {"Al": [[0.698, 9.214, 2.583], [7.25, 0.533, 5.022], [8.687, 3.405, 1.75], [5.235, 4.879, 5.825]], "Hf": [[2.928, 3.377, 5.485], [3.09, 8.866, 7.123], [7.013, 5.789, 2.934], [4.434, 5.336, 0.828], [2.018, 1.071, 8.341], [3.965, 1.586, 0.589], [5.795, 7.488, 9.15], [7.791, 2.864, 7.485], [6.002, 2.601, 3.353], [7.812, 5.148, 9.864], [2.726, 9.253, 10.559], [7.62, 1.165, 10.673], [1.653, 1.49, 3.146], [0.128, 1.393, 0.345], [4.003, 10.362, 4.468], [0.147, 3.694, 7.755], [0.268, 6.488, 5.325], [5.38, 0.413, 8.148], [9.441, 3.072, 4.679], [3.505, 7.048, 3.661], [5.017, 3.609, 8.843], [10.585, 7.842, 8.397], [1.316, 6.339, 0.064], [0.997, 4.739, 2.719], [5.627, 8.722, 1.493], [0.229, 10.399, 5.463], [7.862, 6.152, 6.399], [8.121, 9.704, 7.484], [8.637, 8.482, 4.069], [2.57, 5.924, 7.88], [8.738, 8.763, 0.416]], "O": [[5.883, 0.419, 3.972], [4.324, 10.389, 6.457], [5.138, 6.695, 2.251], [7.185, 7.933, 2.829], [8.061, 5.052, 1.14], [5.758, 2.284, 7.51], [9.71, 8.656, 2.221], [5.7, 5.472, 9.848], [3.068, 5.497, 9.843], [3.78, 5.606, 4.987], [4.94, 3.321, 5.01], [5.6, 4.377, 2.394], [6.749, 0.126, 6.58], [8.887, 8.803, 9.089], [4.364, 1.831, 2.472], [4.05, 10.256, 0.928], [10.239, 7.343, 10.385], [9.075, 4.19, 8.622], [10.637, 4.705, 4.404], [1.701, 10.402, 6.843], [0.192, 5.056, 0.958], [0.032, 8.61, 4.509], [0.639, 2.345, 9.205], [1.525, 7.473, 6.795], [6.421, 5.869, 4.889], [6.312, 9.31, 8.566], [6.978, 3.321, 9.497], [10.119, 9.512, 7.111], [3.427, 8.409, 5.194], [7.048, 7.541, 0.165], [7.726, 8.253, 6.029], [10.322, 2.978, 2.562], [8.977, 6.572, 4.468], [0.447, 0.215, 2.024], [8.803, 10.42, 4.835], [1.513, 6.599, 3.706], [9.786, 6.684, 7.001], [7.087, 10.023, 0.923], [3.643, 1.986, 8.963], [4.51, 3.467, 0.162], [5.646, 1.055, 10.125], [9.187, 2.583, 0.226], [1.389, 4.91, 6.419], [0.763, 5.565, 8.826], [2.224, 3.469, 3.596], [8.036, 4.012, 3.393], [2.003, 2.038, 1.121], [4.389, 8.893, 3.062], [9.711, 2.251, 6.769], [7.496, 6.619, 8.402], [1.895, 10.153, 3.788], [3.902, 4.44, 7.25], [1.379, 10.704, 10.025], [6.46, 4.651, 7.149], [1.789, 2.515, 6.943], [2.667, 5.702, 1.729], [7.918, 0.966, 8.581], [1.662, 8.287, 1.319], [4.416, 7.871, 10.682], [3.563, 10.083, 8.786], [0.203, 1.524, 4.592], [1.892, 7.921, 9.17], [3.018, 1.432, 4.77], [4.226, 7.258, 7.794], [7.316, 2.133, 1.813], [8.812, 4.365, 6.138], [9.356, 0.003, 0.097], [7.549, 2.234, 5.04]]}}, "run_times": ["melt and quench on the learned potential PET-MAD-S 1.6, 4 runs (98 to 103 atoms): 4,398 to 9,677 s each on 4 vCPUs (AMD EPYC, Intel Xeon).", "r²SCAN+rVV10 relaxation in VASP, 6 runs (98 to 103 atoms): 314 to 694 s each on 16 vCPUs (AMD EPYC, Intel Xeon).", "r²SCAN response to a field in VASP, 4 runs (98 to 100 atoms): 791 to 1,799 s each on 16 vCPUs (AMD EPYC, Intel Xeon).", "r²SCAN+rVV10 force constants in VASP, 4 runs (98 to 100 atoms): 533 to 1,133 s each on 16 vCPUs (AMD EPYC, Intel Xeon).", "r²SCAN+rVV10 elastic constants in VASP, 6 runs (98 to 103 atoms): 902 to 1,837 s each on 16 vCPUs (AMD EPYC).", "HSE06 levels in VASP, 4 runs (98 to 100 atoms): 159 to 302 s each on 16 vCPUs (AMD EPYC, Intel Xeon).", "r²SCAN optical spectrum in VASP, 4 runs (98 to 100 atoms): 512 to 559 s each on 16 vCPUs (AMD EPYC, Intel Xeon).", "melt and quench on the learned potential PET-MAD-S 1.6 (with VASP's single points, to correct its pressure), 2 runs (98 to 100 atoms): 6,130 to 6,383 s each on 4 vCPUs (AMD EPYC)."]}